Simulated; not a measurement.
{"formula": "KLaTe4", "space_group": "P4/nbm", "property": "spin–orbit splittings at the band edges", "method": {"name": "r²SCAN with spin–orbit coupling", "program": "dft", "known_error": "In our tests on 11 semiconductors with no atom heavier than tellurium, r²SCAN's split-off energies were typically 5% under the measured ones (in Carrier and Wei, arXiv:cond-mat/0403409), while its gaps are usually too narrow, and its spin splittings have had only one test against measurement (Sakano et al., arXiv:1205.3005)."}, "notes": ["The bands, and so the gap, were made self-consistent with spin–orbit coupling, with no atom moved.", "The crystal has an inversion, which with time reversal keeps every level twofold, so no band's spins are split.", "Coordinates of k are in the reciprocal axes of the conventional cell.", "The remaining notes are on the crystal's structure and ground state.", "Without spin–orbit coupling, a narrow gap in r²SCAN+rVV10 of a compound of Sb, Te, Hg or Tl can be too wide as well as too narrow."], "values": {"r²SCAN_gap_without_the_coupling_eV": 0.71, "r²SCAN_gap_with_the_coupling_eV": 0.65, "valence_top_at": "Γ", "conduction_bottom_at": "near k = (0.27, 0.27, 0)", "valence_spin_splitting_meV": 0, "valence_spin_splitting_coefficient_α_eV_Å": 0, "conduction_spin_splitting_meV": 0, "conduction_spin_splitting_coefficient_α_eV_Å": 0}, "structure": {"origin_choice": 2, "cell": {"a": 6.983, "c": 8.749}, "sites": [["K", "2a", 0.25, 0.25, 0], ["La", "2b", 0.25, 0.25, 0.5], ["Te", "8m", 0.1088, 0.8912, 0.2764]], "relaxed_in": "r²SCAN+rVV10", "starting_structure": "a calculated one from the Alexandria database"}, "ground_state": {"method": "r²SCAN+rVV10", "program": "dft", "energy_above_hull_meV_per_atom": 7, "magnetic_order": "none"}, "notes_on_the_results": {"notes": ["Without the coupling, neither edge is a threefold level that lies clear of the other bands, so no split-off energy is given."]}, "run_times": {"this_property": ["r²SCAN single point, 2 runs (12 atoms): 14 s (36 k-points) and 21 s (96 k-points) on 4 vCPUs (Intel Xeon).", "r²SCAN single point with band energies (12 atoms, 64 k-points, bands at 39 k-points): 5 s on 16 vCPUs (AMD EPYC).", "r²SCAN single point with band energies (12 atoms, 64 k-points, bands at 11 k-points): 30 s on 4 vCPUs (Intel Xeon).", "r²SCAN+SOC single point with band energies (12 atoms, 36 k-points, with a search for the band edges over many further k-points): 29 s on 16 vCPUs (Intel Xeon).", "Together these used 13 vCPU-minutes."]}}